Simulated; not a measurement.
{"formula": "GaIrS3", "space_group": "P2_1/m", "property": "lattice thermal conductivity", "of": {"temperature_K": 600}, "method": {"name": "the phonons' Boltzmann equation with three-phonon, four-phonon and isotope scattering, and wave-like tunnelling between branches, on forces from r²SCAN+rVV10", "program": "The DFT code, phono3py 4.13 and FourPhonon 1.3, with our own scripts for the force constants", "known_error": "In our test of r²SCAN+rVV10 near 300 K on 14 crystals of layers or chains, and none of molecules, it was typically a factor of 1.4 from the measured value, and mostly too high."}, "notes": ["The crystal is taken as perfectly ordered, and any mixing of its elements on one kind of site, as in a solid solution, would usually lower the conductivity, and greatly if their masses differ widely.", "The conductivity is a mean over directions, for the perfect lattice as it is at 0 K, whether or not that survives to this temperature.", "The force constants were fitted to the forces in 142 randomly displaced supercells, with Born charges found by perturbation theory with r²SCAN.", "Across weak bonds the value is the least sure: in three layered crystals, other random supercells moved it by 11 to 24%, and the ratio of the best direction to the worst by up to 37%.", "The strongest bonds set the cubic forces' share, which says little of a loosely held atom.", "The carriers' medians are weighted by the heat that each mode carries, and that of the free path needn't be the product of the other two. These medians follow whichever modes still carry the heat, so more scattering can raise them.", "The carriers' speed along a direction is only its part that way, and the figures that name no direction are of the mean.", "Branches are counted from the lowest at each wavevector.", "The phonons' mesh has 945 wavevectors, and a listed mode's share of the heat is that of all its equivalent wavevectors together. The modes nearest Γ also stand for the longer waves that the mesh misses, so their shares, and those of the lowest frequencies, depend on the mesh.", "Tunnelling between branches is in the conductivity, and is left out of the shares of the heat and of the medians.", "An element's sites are numbered in the order in which the structure lists them.", "Wavevectors q are in the reciprocal axes of the conventional cell.", "The values leave out spin–orbit coupling.", "The remaining notes are on the crystal's structure and ground state.", "The gap in r²SCAN+rVV10 is typically 20 to 30% too narrow, by our tests."], "structure": {"cell": {"a": 6.079, "b": 3.608, "c": 9.215, "beta": 97.86}, "sites": [["Ga", "2e", 0.0214, 0.25, 0.2552], ["Ir", "2e", 0.4586, 0.25, 0.8302], ["S", "2e", 0.146, 0.25, 0.6498], ["S", "2e", 0.3902, 0.25, 0.2928], ["S", "2e", 0.7091, 0.25, 0.0559]], "relaxed_in": "r²SCAN+rVV10", "starting_structure": "a calculated one from the Alexandria database"}, "values": {"conductivity_W_per_m_K": 7.3, "conductivity_by_axis_W_per_m_K": {"a": 5.9, "b": 15, "c": 0.93}, "principal_conductivities_W_per_m_K": [0.88, 5.9, 15], "isotopically_pure_conductivity_W_per_m_K": 7.3, "conductivity_in_100_nm_grains_W_per_m_K": 4.5, "conductivity_by_axis_within_one_100_nm_grain_W_per_m_K": {"a": 3.3, "b": 9.7, "c": 0.51}, "frequency_below_which_heat_is_carried_in_100_nm_grains_cm-1": {"50%": 70, "90%": 135}, "percent_of_heat_by_the_lowest_three_branches_in_100_nm_grains": 55, "lattice_thermal_diffusivity_mm2_per_s": 3.6, "isochoric_heat_capacity_MJ_per_m3_K": 2.0, "heat_carriers": {"median_free_path_nm": 49, "median_speed_km_per_s": 2.5, "median_lifetime_ps": 16, "percent_of_heat_capacity_that_carries_half_the_heat": 1.4}, "heat_carriers_along_the_best_direction": {"median_speed_km_per_s": 2.4, "median_lifetime_ps": 14, "percent_of_heat_capacity_that_carries_half_the_heat": 1.3}, "heat_carriers_along_the_worst_direction": {"median_speed_km_per_s": 1.1, "median_lifetime_ps": 48, "percent_of_heat_capacity_that_carries_half_the_heat": 0.09}, "frequency_below_which_heat_is_carried_cm-1": {"50%": 53, "90%": 124}, "percent_of_heat_by_frequency_cm-1": {"0 to 20": 11, "20 to 40": 26, "40 to 60": 20, "60 to 80": 16, "80 to 100": 6, "100 to 120": 9, "120 to 140": 7, "140 to 160": 3, "over 160": 3}, "percent_of_heat_by_branch": {"1": 14, "2": 26, "3": 27, "4": 10, "5": 6, "6": 4, "7 to 30": 14}, "modes_that_carry_the_most_heat": [{"branch": 3, "at": "q = (0, 1/15, 1/7)", "equivalent_wavevectors": 4, "frequency_cm-1": 34, "speed_km_per_s": 5.1, "lifetime_ps": 67, "percent_of_heat": 3.7}, {"branch": 3, "at": "q = (0, 1/15, 0)", "equivalent_wavevectors": 2, "frequency_cm-1": 33, "speed_km_per_s": 5.3, "lifetime_ps": 79, "percent_of_heat": 2.9}, {"branch": 2, "at": "q = (0, 1/15, 0)", "equivalent_wavevectors": 2, "frequency_cm-1": 17, "speed_km_per_s": 2.8, "lifetime_ps": 170, "percent_of_heat": 1.7}, {"branch": 2, "at": "q = (1/9, 0, 0)", "equivalent_wavevectors": 2, "frequency_cm-1": 17, "speed_km_per_s": 2.6, "lifetime_ps": 190, "percent_of_heat": 1.7}, {"branch": 3, "at": "q = (1/9, 1/15, 0)", "equivalent_wavevectors": 4, "frequency_cm-1": 42, "speed_km_per_s": 4.7, "lifetime_ps": 34, "percent_of_heat": 1.6}, {"branch": 3, "at": "q = (1/9, 1/15, −1/7)", "equivalent_wavevectors": 4, "frequency_cm-1": 42, "speed_km_per_s": 4.5, "lifetime_ps": 30, "percent_of_heat": 1.2}, {"branch": 3, "at": "q = (0, 1/15, 2/7)", "equivalent_wavevectors": 4, "frequency_cm-1": 36, "speed_km_per_s": 4.5, "lifetime_ps": 37, "percent_of_heat": 1.2}, {"branch": 3, "at": "q = (1/9, 0, 0)", "equivalent_wavevectors": 2, "frequency_cm-1": 28, "speed_km_per_s": 4.4, "lifetime_ps": 47, "percent_of_heat": 1.2}], "heat_capacity_weighted_anharmonic_linewidth_percent_of_frequency": 2.4, "cubic_forces_at_classical_thermal_displacements_percent_of_harmonic": 21, "four_phonon_percent_of_heat_carrying_phonons_scattering": 12, "tunnelling_percent_of_conductivity": 2}, "ground_state": {"method": "r²SCAN+rVV10", "program": "dft", "energy_above_hull_meV_per_atom": 90, "magnetic_order": "none"}, "notes_on_the_results": {"notes": ["The direction of the lowest principal value lies 2° from the normal to a and b.", "The conductivity would be 15% higher without four-phonon scattering, and 7% lower in the relaxation-time approximation.", "Our own correction for the longest sound waves, which phono3py's mesh samples poorly, gives 10% of the conductivity.", "The grains' walls are taken to scatter every phonon. The conductivity in grains includes 0.14 W/(m K) of tunnelling, which was calculated again with the walls' scattering added to the modes' widths. The values by axis within one grain include tunnelling.", "By the fitted force constants, the lowest optical mode at Γ is 44 cm⁻¹, moving the atoms mostly along a, with 37% of its kinetic energy on Ir, 34% on Ga and 29% on S (17% on S1); and the lowest mode of the waves that double the cell, at q = (0, 0, 1/2), is 15 cm⁻¹, moving the atoms mostly along b, with 54% of its kinetic energy on Ir, 27% on S and 19% on Ga. Under 40 cm⁻¹ the fit can be off by tens of cm⁻¹, and can hide a weak instability. A mode can be low because its atoms are heavy, so these shares needn't show which atom is held most loosely.", "A separate calculation of its harmonic spectrum, by frozen waves, found no imaginary mode at its own wavevectors."]}, "run_times": {"this_property": ["Drawing of randomly displaced supercells: 2 s on 4 vCPUs (AMD EPYC).", "r²SCAN+rVV10 single point, 140 runs: from 5 s (40 atoms, 2×2×2 k-mesh) to 23 s (50 atoms, 24 k-points) on 16 vCPUs (AMD EPYC), summing to 23 min.", "r²SCAN+rVV10 single point, 6 runs (30 atoms, 10 k-points): 16 to 18 s each on 4 vCPUs (AMD EPYC), summing to 1.8 min.", "r²SCAN DFPT permittivity and Born charges with their ground state (10 atoms, 120 k-points, further k-points of its own for the field's response): 35 s on 16 vCPUs (AMD EPYC).", "phono3py and FourPhonon, phonon Boltzmann transport with three-phonon scattering and randomly sampled four-phonon processes, after a fit of force constants to given forces (10 atoms, 945 three-phonon q-points): 6.1 min on 16 vCPUs (AMD EPYC).", "Together these used 8.0 vCPU-hours."]}}